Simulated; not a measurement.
{"formula": "La4ScZn", "space_group": "P4/mmm", "property": "electric field gradients and quadrupole couplings", "method": {"name": "r²SCAN", "program": "dft", "known_error": "In our tests on 74 crystals, none a known magnet or with a U, 83 quadrupole couplings lay typically 10% from the measured ones, but small ones can be far off, and in four salts with nearly degenerate d orbitals Fe's Mössbauer splittings were mostly 1.6 to 3 times too large."}, "notes": ["The gradients are for atoms at rest. Vzz is the tensor's principal value of largest size. A coupling is the size of eQVzz/h, for the isotope's tabulated quadrupole moment Q (Stone, IAEA, INDC(NDS)-0833, 2021). A site's number counts its element's sites in the structure's order.", "The gradients are those of the magnetic state, whose order, uneven filling of the orbitals or slight distortion can give a site a gradient or an asymmetry that the structure's symmetry forbids. Where it makes a site's atoms differ, the largest is given. An NQR line leaves out the hyperfine field of that order, which would split it.", "The remaining notes are on the crystal's structure and ground state.", "r²SCAN can give a metal moments that are too large, or that the real one lacks, and can choose the wrong order."], "caution": "Some of these results are doubtful; see the notes after them.", "structure": {"cell": {"a": 3.742, "c": 13.735}, "sites": [["La", "2g", 0, 0, 0.3658], ["La", "2h", 0.5, 0.5, 0.172], ["Sc", "1a", 0, 0, 0], ["Zn", "1d", 0.5, 0.5, 0.5]], "relaxed_in": "r²SCAN", "starting_structure": "a calculated one from the Alexandria database"}, "values": {"sites": {"La1": {"Vzz_1e21_V_per_m2": 2.37, "asymmetry": 0.0, "isotope": "139La", "quadrupole_coupling_size_MHz": 11.8, "highest_NQR_line_MHz": 2.53}, "La2": {"Vzz_1e21_V_per_m2": -2.03, "asymmetry": 0.0, "isotope": "139La", "quadrupole_coupling_size_MHz": 10.1, "highest_NQR_line_MHz": 2.17}, "Sc": {"Vzz_1e21_V_per_m2": 0.61, "asymmetry": 0.0, "Vzz_axis": "along c", "isotope": "45Sc", "quadrupole_coupling_size_MHz": 3.26, "highest_NQR_line_MHz": 0.7}, "Zn": {"Vzz_1e21_V_per_m2": -1.37, "asymmetry": 0.0, "isotope": "67Zn", "quadrupole_coupling_size_MHz": 4.03, "highest_NQR_line_MHz": 1.21}}}, "ground_state": {"method": "r²SCAN", "program": "dft", "energy_above_hull_meV_per_atom": 55, "magnetic_order": "ferrimagnetic"}, "notes_on_the_results": {"notes": ["At La1, La2 and Zn, a coarser mesh of k-points may change the gradient by up to a quarter, or by 0.04 × 10²¹ V/m² where it is small."]}, "run_times": {"this_property": ["r²SCAN single point with electric field gradients, 2 runs (6 atoms, spin-polarised): 39 s (972 k-points) and 60 s (1,936 k-points) on 16 vCPUs (AMD EPYC)."]}}